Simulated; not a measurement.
{"formula": "C20H10F4I2N4", "space_group": "P-1", "property": "relaxed structure and formation energy", "method": {"name": "r²SCAN+rVV10", "program": "dft", "known_error": "On molecular and organic crystals with hydrogen in our tests, none with a Hubbard U, it put 14 formation energies 0.1 eV per atom below their measured enthalpies, and made volumes 5% too small, on average. Its competing phases and elements may have used any of our builds. Put on one zero, their energies agreed within 0.13 meV per atom in nine of ten, but about one magnetic run in fifty ended in another state."}, "notes": ["The values with spin–orbit coupling rest on a further run, with no atom moved. All the others leave it out.", "The hull is built from a list of measured and predicted phases of these elements, in the same method. Most of those were relaxed by a learned potential and then loosely by DFT, which in a few left the potential's cell as it was.", "The formation energy leaves out zero-point energy, which matters with so much hydrogen.", "The cohesive energy is relative to free atoms, and not to free molecules.", "An organic compound can lie far above the hull and still keep, since its bonds change only over high barriers.", "The groups are judged by their atoms' distances, and leave out bonds to metals.", "A label such as C1 counts that element's sites, in the structure's order.", "The formation energy is relative to graphite, H₂ molecules, N₂ molecules, solid I₂ and F₂ molecules.", "Our list of phases has no other structure of this formula, so none was compared.", "In a crystal of molecules, the gap in r²SCAN+rVV10 was typically 35 to 45% narrower than by G₀W₀ in our tests."], "values": {"formation_energy_eV_per_atom": -0.105, "energy_above_hull_meV_per_atom": 371, "cohesive_energy_eV_per_atom": 5.18, "band_gap_eV": 3.07, "gap_is_direct": false, "least_direct_gap_eV": 3.1, "density_g_per_cm3": 2.25, "volume_Å3_per_atom": 11.73, "magnetic_order": "none", "formation_energy_with_spin_orbit_eV_per_atom": -0.104, "band_gap_with_spin_orbit_eV": 3.05, "least_direct_gap_with_spin_orbit_eV": 3.08, "covalent_groups_of_non_metals_per_formula_unit": {"C14H10N4": 1, "C6F4I2": 1}, "dimensions_of_bonding": 0, "is_polar": false, "nearest_neighbours_Å": {"C–H": 1.08, "C–F": 1.33, "C–N": 1.33, "C–C": 1.39, "C–I": 2.07}, "neighbours": {"C1, C7, C10, C11, C17 and C18": "1 H at 1.08 to 1.09 Å and 2 C at 1.39 to 1.40 Å (C–C–C 118 to 119°)", "C2, C12, C13 and C20": "1 H at 1.08 to 1.09 Å, 1 N at 1.33 Å and 1 C at 1.39 Å (N–C–C 121 to 124°)", "C3, C6, C9 and C15": "1 F at 1.33 to 1.34 Å and 2 C at 1.39 Å", "C4 and C14": "2 C at 1.39 Å (118° apart) and 1 I at 2.07 to 2.09 Å", "C5, C8, C16 and C19": "1 N at 1.34 Å and 2 C at 1.39 to 1.48 Å", "H1, H2, H3, H4, H5, H6, H7, H8, H9 and H10": "1 C at 1.08 to 1.09 Å", "N1, N2, N3 and N4": "2 C at 1.33 to 1.34 Å (117 to 119° apart)", "I1 and I2": "1 C at 2.07 to 2.09 Å", "F1, F2, F3 and F4": "1 C at 1.33 to 1.34 Å"}, "lowest_mixture_of_other_formulas": [{"formula": "C", "share_of_atoms": 0.5}, {"formula": "NH4HF2", "space_group": "Pmna", "share_of_atoms": 0.4, "formation_energy_eV_per_atom": -1.183, "structure_is_from": "the Materials Project"}, {"formula": "N2", "space_group": "P4_2/mnm", "share_of_atoms": 0.05, "formation_energy_eV_per_atom": -0.047, "structure_is_from": "the Materials Project"}, {"formula": "I2", "share_of_atoms": 0.05}], "energy_above_that_mixture_meV_per_atom": 371}, "structure": {"cell": {"a": 6.329, "b": 10.488, "c": 14.798, "alpha": 75.51, "beta": 85.7, "gamma": 80.84}, "sites": [["C", "2i", 0.0023, 0.0769, 0.0862], ["C", "2i", 0.0411, 0.5126, 0.3531], ["C", "2i", 0.0451, 0.8529, 0.4323], ["C", "2i", 0.0522, 0.9196, 0.6541], ["C", "2i", 0.0874, 0.8147, 0.1757], ["C", "2i", 0.1038, 0.0329, 0.5903], ["C", "2i", 0.1251, 0.1233, 0.8288], ["C", "2i", 0.1353, 0.6739, 0.2279], ["C", "2i", 0.1546, 0.0762, 0.3071], ["C", "2i", 0.1672, 0.9899, 0.8744], ["C", "2i", 0.1916, 0.3908, 0.9475], ["C", "2i", 0.2085, 0.0063, 0.0945], ["C", "2i", 0.2251, 0.4278, 0.3382], ["C", "2i", 0.2515, 0.8491, 0.393], ["C", "2i", 0.3045, 0.9627, 0.33], ["C", "2i", 0.3138, 0.5844, 0.2083], ["C", "2i", 0.2879, 0.3508, 0.0334], ["C", "2i", 0.3221, 0.4115, 0.8672], ["C", "2i", 0.4567, 0.6122, 0.124], ["C", "2i", 0.4897, 0.6695, 0.965], ["H", "2i", 0.0252, 0.8197, 0.9519], ["H", "2i", 0.0727, 0.5186, 0.59], ["H", "2i", 0.0184, 0.4045, 0.9438], ["H", "2i", 0.1933, 0.3356, 0.0982], ["H", "2i", 0.2528, 0.1791, 0.7974], ["H", "2i", 0.2651, 0.3298, 0.3841], ["H", "2i", 0.256, 0.4431, 0.7984], ["H", "2i", 0.3304, 0.9391, 0.8793], ["H", "2i", 0.3446, 0.0558, 0.064], ["H", "2i", 0.4102, 0.6991, 0.8988], ["N", "2i", 0.0008, 0.365, 0.7003], ["N", "2i", 0.2529, 0.8782, 0.1383], ["N", "2i", 0.3622, 0.6529, 0.0417], ["N", "2i", 0.359, 0.4637, 0.2659], ["I", "2i", 0.2803, 0.7512, 0.6958], ["I", "2i", 0.4745, 0.6787, 0.4261], ["F", "2i", 0.0135, 0.2536, 0.5063], ["F", "2i", 0.2139, 0.1822, 0.2453], ["F", "2i", 0.2974, 0.0341, 0.5477], ["F", "2i", 0.4991, 0.9641, 0.2893]], "relaxed_in": "r²SCAN+rVV10", "before_relaxation": {"source": "a measured one from the Crystallography Open Database", "space_group": "P-1", "cell": {"a": 6.4, "b": 10.737, "c": 15.092, "alpha": 74.24, "beta": 85.88, "gamma": 80.28}, "sites": [["C", "2i", 0.0087, 0.0721, 0.087], ["C", "2i", 0.0401, 0.514, 0.3545], ["C", "2i", 0.0455, 0.8548, 0.4308], ["C", "2i", 0.0573, 0.9194, 0.6541], ["C", "2i", 0.0864, 0.8134, 0.1779], ["C", "2i", 0.1036, 0.033, 0.5907], ["C", "2i", 0.1224, 0.1219, 0.829], ["C", "2i", 0.1336, 0.6725, 0.231], ["C", "2i", 0.1452, 0.077, 0.3069], ["C", "2i", 0.1607, 0.991, 0.8751], ["C", "2i", 0.2093, 0.3883, 0.9456], ["C", "2i", 0.2097, 0.0002, 0.097], ["C", "2i", 0.2207, 0.4295, 0.3405], ["C", "2i", 0.2474, 0.8513, 0.3909], ["C", "2i", 0.2952, 0.9658, 0.3282], ["C", "2i", 0.3064, 0.5845, 0.2107], ["C", "2i", 0.3066, 0.3491, 0.0298], ["C", "2i", 0.3342, 0.4072, 0.8659], ["C", "2i", 0.447, 0.6132, 0.1261], ["C", "2i", 0.4704, 0.6689, 0.9694], ["H", "2i", 0.0127, 0.8376, 0.945], ["H", "2i", 0.056, 0.5158, 0.5964], ["H", "2i", 0.0591, 0.4021, 0.9427], ["H", "2i", 0.2249, 0.3346, 0.0857], ["H", "2i", 0.2362, 0.1673, 0.8023], ["H", "2i", 0.2514, 0.3457, 0.3828], ["H", "2i", 0.2719, 0.4335, 0.8071], ["H", "2i", 0.3015, 0.9448, 0.8808], ["H", "2i", 0.3255, 0.0442, 0.0709], ["H", "2i", 0.4038, 0.6948, 0.9116], ["N", "2i", 0.0027, 0.3643, 0.6989], ["N", "2i", 0.2532, 0.8733, 0.1407], ["N", "2i", 0.3477, 0.6513, 0.0459], ["N", "2i", 0.353, 0.4641, 0.2683], ["I", "2i", 0.286, 0.7533, 0.6936], ["I", "2i", 0.4718, 0.684, 0.4223], ["F", "2i", 0.0096, 0.2523, 0.5082], ["F", "2i", 0.2008, 0.1842, 0.2457], ["F", "2i", 0.2961, 0.0349, 0.5483], ["F", "2i", 0.4881, 0.9682, 0.2877]]}}, "measured": ["Measured at 98 K: a = 6.400 Å, b = 10.737 Å, c = 15.092 Å, α = 74.24°, β = 85.88° and γ = 80.28° (Arman et al., Acta Crystallographica E, 2010; COD 2227568). The relaxed volume is 4.6% smaller. In the measured cell, the relaxed fractional coordinates put every atom but H within 0.14 Å of its measured place, and every H within 0.27 Å. A measured place of H is often rough, above all where it was found with X-rays, which hardly see H and put it too near the atom that it is bonded to."], "notes_on_the_results": {"notes": ["DFT reaches this structure both by itself and after a learned potential has taken the relaxation's first steps. No distortion of lower symmetry was looked for, except any that an order of spins or orbitals brings, so the crystal may be unstable against one.", "The strongest bonds, judged by their lengths, form separate C₁₄H₁₀N₄ and C₆I₂F₄ groups, and the shortest contact between those is H–H at 2.29 Å. That joins two of one kind of part, and not parts of different kinds. Between atoms other than H it is F–F at 2.82 Å.", "No moments survive from a start with parallel spins.", "The band gap is indirect, from Γ to the zone-boundary point k = (0.5, 0.5, 0). The least direct gap lies at Γ. Here k is in the reciprocal axes of the conventional cell."]}, "run_times": {"relaxation_and_ground_state": ["The learned potential PET-MAD, first guess at the structure, which DFT may not use (80 atoms): 37 s on 4 vCPUs (Intel Xeon).", "r²SCAN+rVV10 single point, 3 runs (80 atoms): from 10 s (8 k-points) to 30 s (12 k-points, spin-polarised) on 16 vCPUs (Intel Xeon), summing to 69 s.", "r²SCAN+rVV10 relaxation, 5 runs (80 atoms): from 12 s (12 k-points, 2 steps) to 62 s (12 k-points, 13 steps) on 16 vCPUs (Intel Xeon), summing to 3.7 min.", "r²SCAN+rVV10 single point with band energies, 2 runs (80 atoms, 12 k-points): 30 s (bands at 14 k-points) and 71 s (bands at 67 k-points) on 16 vCPUs (Intel Xeon).", "r²SCAN+rVV10+SOC single point with band energies (80 atoms, 8 k-points, bands at 13 k-points): 72 s on 16 vCPUs (Intel Xeon).", "Together these used 2.1 vCPU-hours."]}}